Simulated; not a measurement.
{"formula": "Ta4Ru5Al", "space_group": "P4/mmm", "property": "Bader charges", "method": {"name": "r²SCAN, with Bader's analysis of the density", "program": "our DFT code", "known_error": "In our tests on over 100 crystals, our DFT code's and VASP's mean charges of an element differed by 0.01 e in the median, and by about 0.3 e at most, in perchlorates, where our DFT code's match a calculation with all the electrons."}, "notes": ["Sites are numbered by element in the order of the structure's list, and are given only where an element's atoms differ by 0.05 e or more.", "A Bader charge is not an oxidation state: in a salt it's usually smaller, and in an alloy it also counts how the atoms share the space.", "Our own script averages the atoms' charges, and gives any maximum of the density on a bond between two like atoms of a non-metal or metalloid to those atoms.", "Electrons between the atoms, as in an electride, count as an atom's unless the density has a maximum there.", "The values leave out spin–orbit coupling."], "caution": "The crystal's structure or ground state is in some doubt; see the notes after the results.", "structure": {"cell": {"a": 3.072, "c": 16.182}, "sites": [["Ta", "2g", 0, 0, 0.1046], ["Ta", "2g", 0, 0, 0.3108], ["Ru", "1c", 0.5, 0.5, 0], ["Ru", "2h", 0.5, 0.5, 0.2126], ["Ru", "2h", 0.5, 0.5, 0.4069], ["Al", "1b", 0, 0, 0.5]], "relaxed_in": "r²SCAN", "starting_structure": "a calculated one from the Alexandria database"}, "values": {"mean_charges_e": {"Ta": 1.24, "Ru": -1.37, "Al": 1.9}, "charges_of_unlike_sites_e": {"Ta1": 1.17, "Ta2": 1.32, "Ru1": -1.18, "Ru2": -1.2, "Ru3": -1.64}, "mean_basin_volumes_Å3": {"Ta": 13.2, "Ru": 18.8, "Al": 5.8}}, "ground_state": {"method": "r²SCAN", "program": "our DFT code", "energy_above_hull_meV_per_atom": 86, "magnetic_order": "ferromagnetic", "kind_of_order_is_decided_in_this_method": false}, "notes_on_the_results": {"notes": ["The remaining notes are on the crystal's structure and ground state.", "The magnetic order is undecided, since the lowest states are too close to rank with confidence. DFT often gives a metal weak moments that the real one lacks, so this one's may not be real."]}, "run_times": {"this_property": ["Our DFT code, r²SCAN single point with Bader charges (10 atoms, 576 k-points, spin-polarised): 2.7 min on 4 vCPUs (Intel Xeon)."]}}